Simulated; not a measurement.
{"formula": "Ti4O3N", "space_group": "Pm-3m", "property": "magnetic ground state among collinear orders", "method": {"name": "r²SCAN", "program": "dft", "known_error": "On oxides and halides that come out as metals without a U in our tests, it told rightly whether a magnet has a net moment or is an antiferromagnet in 25 of 44, and gave moments to 32 of 38 that have no magnetic order. Its competing phases and elements may have used one too. Put on one zero, their energies agreed within 0.13 meV per atom in nine of ten, but about one magnetic run in fifty ended in another state."}, "notes": ["The moments are spins alone, and a site's is that within a sphere whose radius is about 0.4 of its atom's shortest bond.", "A label such as Ti1 counts that element's sites, in the structure's order.", "Without a U, r²SCAN can turn an insulating oxide or halide with moments into a metal.", "r²SCAN can give a metal moments that are too large, or that the real one lacks, and can choose the wrong order."], "caution": "Some of these results are doubtful; see the notes after them.", "structure": {"cell": {"a": 4.262}, "sites": [["Ti", "1a", 0, 0, 0], ["Ti", "3c", 0, 0.5, 0.5], ["O", "3d", 0.5, 0, 0], ["N", "1b", 0.5, 0.5, 0.5]], "relaxed_in": "r²SCAN", "starting_structure": "an ordered model of a disordered alloy, made by putting other elements into a structure from the Materials Project or the Crystallography Open Database and relaxing it with the learned potential PET-OMat"}, "values": {"magnetic_order": "ferrimagnetic", "kind_of_order_is_decided_in_this_method": true, "net_moment_μB_per_formula_unit": 0.25, "magnetisation_T": 0.038, "site_moments_μB": {"Ti1": -0.71, "Ti2": 0.3}, "spin_polarisation_at_fermi_level_percent": -1, "list_of_orders": [{"order": "the ground state's order (spins opposed in all of the Ti1–Ti2 pairs at 3.01 Å, none of the Ti1–Ti1 pairs at 4.26 Å and none of the Ti2–Ti2 pairs at 4.26 Å)", "energy_meV_per_magnetic_atom": 0}, {"order": "spins opposed in half of the Ti1–Ti2 pairs at 3.01 Å, all of the Ti1–Ti1 pairs at 4.26 Å and all of the Ti2–Ti2 pairs at 4.26 Å", "energy_meV_per_magnetic_atom": 11.7}, {"order": "spins opposed in all of the Ti1–Ti2 pairs at 3.01 Å, 1/3 of the Ti1–Ti1 pairs at 4.26 Å and 1/3 of the Ti2–Ti2 pairs at 4.26 Å (0.5 μB on only half of the Ti)", "energy_meV_per_magnetic_atom": 17.6}]}, "ground_state": {"method": "r²SCAN", "program": "dft", "energy_above_hull_meV_per_atom": 207}, "notes_on_the_results": {"notes": ["By their coarse meshes of k-points, the list's energies can be several meV off.", "The polarisation is averaged over about 0.1 eV, and is negative since it favours the minority spin.", "The pairs that O or N bridges at over 140° are Ti–N–Ti at 4.26 Å (180°), all parallel; and Ti–O–Ti at 4.26 Å (180°), all parallel.", "This is the lowest state found from nine collinear starts. The list's distances and energies, per magnetic atom, are from rougher runs with fewer k-points, on the structure relaxed from parallel spins. Some spins of a parallel start turned over by themselves, so there is no relaxed parallel state to compare with. The list leaves out the state without moments, which lies at +60. The atoms that count as magnetic here are 1/4 of the Ti."]}}